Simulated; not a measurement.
{"formula": "Ir4Zn5Ga", "space_group": "C2/m", "property": "plasma frequency and Fermi velocity", "method": {"name": "r²SCAN", "program": "The DFT code and BoltzTraP2 26.3.1", "known_error": "In our tests on 28 metals, its plasma frequencies missed the measured ones by 13% in the median and were mostly too high, most of all in the magnets Fe and FeSn, at 1.7 and 2.6 times the measured."}, "notes": ["BoltzTraP2 interpolated the bands from 3201 irreducible k-points. The sums over the Fermi surface are at 300 K, without spin–orbit coupling. The plasma frequency is Drude's, unscreened. All electrons are taken to have one mean free path λ, which isn't calculated. Correlations that make electrons heavier are left out."], "structure": {"cell": {"a": 12.864, "b": 4.235, "c": 5.224, "beta": 106.61}, "sites": [["Ir", "4i", 0.1978, 0, 0.7976], ["Ir", "4i", 0.4063, 0, 0.6046], ["Zn", "2a", 0, 0, 0], ["Zn", "4i", 0.2032, 0, 0.3038], ["Zn", "4i", 0.3953, 0, 0.0917], ["Ga", "2c", 0, 0, 0.5]], "relaxed_in": "r²SCAN", "starting_structure": "a calculated one from the Alexandria database"}, "values": {"plasma_frequency_eV": 4.5, "rms_fermi_velocity_1e5_m_per_s": 6.81, "resistivity_times_mean_free_path_1e-16_ohm_m2": 18.2, "lowest_plasma_frequency_eV": 4.12, "highest_plasma_frequency_eV": 5.06, "resistivity_times_mean_free_path_along_best_axis_1e-16_ohm_m2": 14.8, "resistivity_times_mean_free_path_along_worst_axis_1e-16_ohm_m2": 21.8}, "ground_state": {"method": "r²SCAN", "program": "dft", "energy_above_hull_meV_per_atom": 84, "magnetic_order": "none"}, "notes_on_the_results": {"notes": ["The plasma frequency is 5.06 eV along b, 4.25 at 25° from the normal to the ab plane and 4.12 at 5° from [10−1], with a root mean square of 4.50. On their own k-mesh, these sums have 0.23 states per eV and atom at the Fermi level.", "The resistivity times λ is 14.8 × 10⁻¹⁶ Ω m² along b, 19.4 at 22° from [10−1] and 21.8 at 25° from [101], with a harmonic mean of 18.2."]}, "run_times": {"this_property": ["r²SCAN single point with band energies, 8 runs (10 atoms, 360 k-points): from 11 s (bands at 164 k-points) to 36 s (bands at 1,601 k-points) on 16 vCPUs (AMD EPYC), summing to 3.0 min.", "BoltzTraP2, band interpolation and Boltzmann transport, 3 runs (10 atoms, 5 bands): from 7 s (164 irreducible k-points) to 13 s (1,152 irreducible k-points) on 4 vCPUs (AMD EPYC), summing to 29 s.", "BoltzTraP2, band interpolation and Boltzmann transport (10 atoms, 5 bands, 3,201 irreducible k-points): 29 s on 32 vCPUs (AMD EPYC).", "Together these used 66 vCPU-minutes."]}}